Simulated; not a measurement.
{"formula": "Rb6MnCl8", "space_group": "Fm-3m", "property": "effective masses", "method": {"name": "r²SCAN+U+rVV10 without spin–orbit coupling or phonons, as the bare bands' conductivity masses, averaged over each edge's carriers at 300 K", "program": "The DFT code and BoltzTraP2 26.3.1"}, "notes": ["The distance to the next band is the least at one k-point, among the states within 0.1 eV of the edge.", "A density-of-states mass is that of one band with both spins which would hold as many carriers.", "The moments are held in their order, which a real crystal may have lost at 300 K. Another order, even of nearly the same energy, can halve or double a heavy mass.", "These masses can depend strongly on the U, and with the same U two codes differed by a quarter in one of our tests. Real carriers in such a crystal may hop as small polarons, which are left out.", "The remaining notes are on the crystal's structure and ground state.", "In our tests on five chlorides and bromides, the gap in r²SCAN with a U was up to 1.5 eV too narrow.", "r²SCAN+U+rVV10 can choose the wrong magnetic order, or give one to a crystal that really has none."], "caution": "Some of these results are doubtful; see the notes after them.", "values": {"electron_mass_mₑ": 0.51, "electron_density_of_states_mass_mₑ": 0.32, "effective_density_of_conduction_states_at_300_K_per_cm3": 4.4e+18, "conduction_bottom_at": "Γ", "distance_to_the_next_conduction_band_of_its_spin_eV": 1.78, "distance_to_the_conduction_bottom_of_the_other_spin_eV": 0.2, "hole_mass_mₑ": 46, "hole_density_of_states_mass_mₑ": 14, "effective_density_of_valence_states_at_300_K_per_cm3": 1.3e+21, "valence_top_at": "X", "distance_to_the_next_valence_band_of_its_spin_eV": 0.0, "distance_to_the_valence_top_of_the_other_spin_eV": 0.92}, "structure": {"cell": {"a": 12.853}, "sites": [["Rb", "24d", 0, 0.25, 0.25], ["Mn", "4a", 0, 0, 0], ["Cl", "8c", 0.25, 0.25, 0.25], ["Cl", "24e", 0.2021, 0, 0]], "relaxed_in": "r²SCAN+U+rVV10 (U = 1.7 eV on Mn)", "starting_structure": "a guess, made by putting other elements into another crystal's structure, and relaxing or resizing it with learned potentials"}, "ground_state": {"method": "r²SCAN+U+rVV10", "program": "dft", "energy_above_hull_meV_per_atom": 36, "magnetic_order": "ferromagnetic", "kind_of_order_is_decided_in_this_method": false}, "notes_on_the_results": {"notes": ["A check of the slopes at some points suggests that the interpolation makes the holes about 8% too light.", "The remaining notes are on the crystal's structure and ground state.", "The magnetic order is undecided, since the lowest states are too close to rank with confidence. The spins lie 9.1 Å or more apart and hardly couple, so they would be paramagnetic at all but the lowest temperatures.", "The gap depends on the order: in r²SCAN+U+rVV10 and on the same k-points, another state, with opposed spins and no net moment, has a gap that is 0.10 eV wider."], "on_the_method": {"known_error": "We have no test on magnets or on bands as narrow as its holes', whose masses depend strongly on the functional and the U, and whose real carriers often hop as small polarons."}}, "run_times": {"this_property": ["r²SCAN+U+rVV10 single point with band energies, 5 runs (15 atoms, 4×4×4 k-mesh, spin-polarised): from 5 s (bands at 10 k-points) to 77 s (bands at 320 k-points) on 16 vCPUs, summing to 2.7 min.", "BoltzTraP2, band interpolation and Boltzmann transport (15 atoms, 4 bands, 48 irreducible k-points): 2 s on 4 vCPUs (AMD EPYC).", "Together these used 43 vCPU-minutes."]}}